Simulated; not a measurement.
{"material": "amorphous Si₅₀K₂₉Na₂₁ oxide", "nominal_atomic_percent": {"K": 12.89, "Na": 9.33, "O": 55.56, "Si": 22.22}, "how_its_cells_were_made": "The learned potential PET-MAD-S 1.6 cooled 6 melts of about 99 atoms (starting temperature 3500 to 4200 K) at 76 to 92 K/ps, with its pressure corrected to DFT's, to 45% of their starting temperature, and then to 300 K in a few ps. VASP, in r²SCAN+rVV10 without spin, then relaxed each glass's atoms and volume at 0 K. Springs kept the hot anions from pairing. So fast a quench leaves more disorder than a real glass has, and the composition may really crystallise or unmix.", "cell": "Number 3 of 6. One cell's values scatter about the glass's.", "atoms_in_the_cell": {"K": 12, "Na": 10, "O": 55, "Si": 22}, "structure": {"method": "A learned potential's quench, last relaxed in r²SCAN+rVV10 by our DFT code.", "cubic_cell_side_angstrom": 11.588, "positions_angstrom": {"K": [[1.12, 11.42, 9.54], [0.49, 7.81, 3.69], [4.41, 11.31, 0.33], [11.11, 4.53, 4.92], [8.18, 6.51, 0.68], [6.3, 8.78, 10.16], [3.22, 1.7, 3.46], [6.18, 0.58, 3.35], [6.83, 3.53, 1.99], [8.55, 5.17, 8.06], [3.81, 10.55, 7.36], [4.94, 7.15, 3.28]], "Na": [[0.67, 5.17, 8.04], [2.54, 5.42, 5.29], [0.66, 2.74, 0.02], [7.94, 6.67, 4.48], [7.55, 2.21, 5.8], [10.24, 1.89, 5.75], [2.8, 3.14, 9.32], [2.26, 8.15, 6.58], [7.11, 10.96, 6.68], [4.85, 6.19, 8.12]], "O": [[7.55, 10.38, 1.05], [1.64, 6.56, 10.1], [10.44, 3.52, 7.33], [0.73, 7.62, 0.75], [8.77, 1.12, 1.57], [10.55, 8.87, 10.35], [4.74, 5.76, 5.92], [2.58, 8.89, 10.94], [3.0, 1.34, 6.22], [9.8, 9.12, 1.39], [11.21, 11.18, 5.46], [10.62, 7.18, 8.26], [2.37, 9.25, 1.98], [10.17, 1.44, 9.04], [3.44, 7.95, 8.55], [0.65, 1.57, 7.49], [2.42, 3.38, 1.67], [1.32, 10.07, 7.26], [0.47, 3.32, 9.49], [0.86, 1.78, 4.85], [0.47, 10.18, 0.38], [0.64, 6.61, 6.25], [10.77, 8.8, 6.14], [6.86, 2.07, 8.78], [10.64, 6.32, 10.71], [2.94, 8.81, 4.51], [10.45, 10.65, 7.98], [5.58, 0.83, 6.06], [4.53, 2.67, 7.83], [8.77, 1.81, 4.04], [8.8, 0.74, 6.77], [4.22, 10.78, 3.04], [8.39, 7.38, 9.79], [3.97, 4.13, 11.28], [0.79, 5.04, 0.64], [8.76, 10.75, 3.3], [10.97, 0.6, 3.04], [9.69, 11.16, 11.31], [5.93, 4.6, 9.24], [9.57, 6.47, 5.89], [6.55, 3.89, 6.81], [5.81, 5.74, 0.99], [1.8, 3.73, 6.48], [1.68, 11.06, 3.71], [3.2, 5.92, 1.39], [7.24, 0.88, 11.07], [5.5, 11.29, 9.38], [2.75, 1.77, 11.18], [7.71, 8.26, 2.82], [4.7, 3.16, 5.19], [6.68, 4.79, 4.3], [4.75, 2.13, 1.41], [1.4, 5.32, 3.28], [8.07, 11.28, 8.97], [4.21, 6.76, 10.71]], "Si": [[11.42, 10.17, 6.76], [8.31, 0.11, 0.39], [6.79, 0.6, 9.5], [10.78, 7.22, 6.59], [5.67, 4.52, 5.49], [0.43, 0.29, 4.26], [9.95, 7.48, 9.7], [3.56, 2.75, 0.56], [10.5, 9.79, 0.07], [1.59, 2.19, 6.31], [1.96, 4.94, 1.86], [2.92, 9.96, 3.42], [9.39, 0.29, 8.16], [8.41, 9.53, 2.24], [4.52, 1.97, 6.33], [5.97, 3.36, 8.3], [1.59, 8.99, 0.64], [4.42, 5.6, 0.29], [11.18, 2.59, 8.38], [2.97, 7.56, 10.0], [9.33, 0.71, 3.07], [0.55, 6.35, 11.31]]}}, "density": {"method": "The volume that VASP's r²SCAN+rVV10 gave after the learned potential's quench.", "known_error": "It was 4% from the measured density (root mean square) in 45 oxide glasses and dense films.", "g_per_cm3": 2.34}, "thermal_conductivity": {"method": "Calculated by the harmonic theory of Allen and Feldman, in r²SCAN+rVV10 without spin, by our plane-wave PAW DFT code. That relaxed the cell's atoms again at its volume, to 0.003 eV/Å, and found its force constants by perturbation theory, at 500 eV and Γ. They were interpolated to 4×4×4 wavevectors, with the long-ranged forces of the Born charges. A mode's diffusivity sums its couplings to the others by the heat flux, and we gave that sum's delta function a Gaussian's standard deviation of 1.1 meV, which is four spacings of the lower half of the modes. The modes have Bose–Einstein statistics, and the structure is frozen at every temperature. Anharmonicity, the long free paths of sound waves, any electrons' heat and a film's interfaces are left out.", "known_error": "It usually reads low, and it failed its check on films. For about 55 bulk oxide glasses at room temperature, it gave a median 0.8 of the measured value, and 0.65 to 1.1 for eight in ten. About a quarter of those were measured as diffusivities, which we multiplied by our own heat capacities. For 19 oxide and nitride films the median was 0.8 too, but that range was 0.5 to 1.6, and it predicted the changes between one laboratory's films no better than assuming none. In–Zn and In–Ga–Zn oxides read 0.45 to 0.75, and no oxide of Hf or Zr could be checked. Other temperatures are nearly unchecked, and the cold values can be much lower still, as Si₃N₄'s was at 100 K.", "at_300_k_w_per_m_k": 0.519, "along_x_y_and_z_at_300_k_w_per_m_k": [0.494, 0.481, 0.582], "by_temperature_w_per_m_k": {"100 K": 0.33, "150 K": 0.41, "200 K": 0.46, "250 K": 0.494, "300 K": 0.519, "400 K": 0.555, "500 K": 0.577, "600 K": 0.593}}, "dielectric_response": {"method": "Perturbation theory in r²SCAN+rVV10 by our DFT code, on a shifted 2×2×2 mesh, with the ions' part from the harmonic modes at Γ. One soft mode can dominate that part in a cell.", "known_error": "These weren't themselves checked against measurements. In 356 oxide cells both constants were a median 2% above those of a method in VASP, whose static constant erred by about 25% against measured oxides. That one was 1.6 to 1.8 times too high for five of nine films with much La or Zr, and only 0.4 to 0.6 of the four highest measured constants, those of Nb₂O₅, SrTa₂O₆, LaLuO₃ and a bismuth borate.", "electronic_dielectric_constant": 2.21, "static_dielectric_constant": 6.0, "mean_born_charges_e": {"K": 1.15, "Na": 1.03, "O": -1.59, "Si": 2.89}}, "run_times": ["r²SCAN+rVV10 relaxation, perturbation theory with a field and Allen–Feldman sums in our DFT code (99 atoms): 536 s on 16 vCPUs (AMD EPYC)."]}